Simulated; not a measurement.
{"formula": "V2Ru3Pt3", "space_group": "Pmmm", "property": "Bader charges", "method": {"name": "r²SCAN, with Bader's analysis of the density", "program": "our DFT code", "known_error": "In our tests on over 100 crystals, our DFT code's and VASP's mean charges of an element differed by 0.01 e in the median, and by about 0.3 e at most, in perchlorates, where our DFT code's match a calculation with all the electrons."}, "notes": ["Sites are numbered by element in the order of the structure's list, and are given only where an element's atoms differ by 0.05 e or more.", "A Bader charge is not an oxidation state: in a salt it's usually smaller, and in an alloy it also counts how the atoms share the space.", "Our own script averages the atoms' charges, and gives any maximum of the density on a bond between two like atoms of a non-metal or metalloid to those atoms.", "Electrons between the atoms, as in an electride, count as an atom's unless the density has a maximum there.", "The values leave out spin–orbit coupling."], "structure": {"cell": {"a": 3.81, "b": 3.877, "c": 7.541}, "sites": [["V", "2q", 0, 0, 0.2417], ["Ru", "1b", 0.5, 0, 0], ["Ru", "1d", 0.5, 0, 0.5], ["Ru", "1e", 0, 0.5, 0], ["Pt", "1g", 0, 0.5, 0.5], ["Pt", "2t", 0.5, 0.5, 0.2488]], "relaxed_in": "r²SCAN", "starting_structure": "a calculated one from the Alexandria database"}, "values": {"mean_charges_e": {"V": 1.32, "Ru": -0.13, "Pt": -0.75}, "charges_of_unlike_sites_e": {"Ru1": -0.2, "Ru2": 0.0, "Ru3": -0.18, "Pt1": -0.67, "Pt2": -0.8}, "mean_basin_volumes_Å3": {"V": 9.0, "Ru": 14.4, "Pt": 16.7}}, "ground_state": {"method": "r²SCAN", "program": "our DFT code", "energy_above_hull_meV_per_atom": 7, "magnetic_order": "none"}, "run_times": {"this_property": ["Our DFT code, r²SCAN single point with Bader charges (8 atoms, 800 k-points): 42 s on 4 vCPUs (AMD EPYC)."]}}